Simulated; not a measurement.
{"formula": "Ga2O3", "space_group": "R-3", "property": "relaxed structure and formation energy", "method": {"name": "r²SCAN", "program": "dft", "known_error": "On oxides and halides in our tests, it missed measured formation enthalpies by 0.07 eV per atom and volumes by 1% on average. Its competing phases and elements may have used any of our builds. Put on one zero, their energies agreed within 0.13 meV per atom in nine of ten, but about one magnetic run in fifty ended in another state."}, "notes": ["A learned potential took the relaxation's first steps, and DFT finished it. No distortion of lower symmetry was looked for, except any that an order of spins or orbitals brings, so the crystal may be unstable against one.", "The hull is built from a list of measured and predicted phases of these elements, in the same method. Most of those were relaxed by a learned potential and then loosely by DFT, which in a few left the potential's cell as it was.", "A label such as Ga1 counts that element's sites, in the structure's order.", "The formation energy is relative to α-Ga and O₂ molecules.", "The gap in r²SCAN is typically 20 to 30% too narrow, by our tests."], "values": {"formation_energy_eV_per_atom": -1.999, "energy_above_hull_meV_per_atom": 88, "cohesive_energy_eV_per_atom": 4.84, "band_gap_eV": 3.53, "gap_is_direct": false, "least_direct_gap_eV": 3.76, "density_g_per_cm3": 6.17, "volume_Å3_per_atom": 10.09, "magnetic_order": "none", "dimensions_of_bonding": 3, "is_polar": false, "nearest_neighbours_Å": {"Ga–O": 1.89}, "neighbours": {"Ga1": "6 O at 1.99 Å [GaO₆ octahedron, angles 84 to 96°]", "Ga2": "6 O at 1.99 Å [GaO₆ octahedron, angles 85 to 95°]", "Ga3": "6 O (3 at 1.89 and 3 at 2.16 Å)", "O": "4 Ga (1 at 1.89, 2 at 1.99 and 1 at 2.16 Å)"}, "shortest_distances_of_other_pairs_Å": {"Ga–Ga": 2.78}, "lowest_mixture_of_other_formulas": [{"formula": "Ga3O5", "space_group": "Pnma", "share_of_atoms": 0.8, "formation_energy_eV_per_atom": -1.747, "structure_is_from": "the Materials Project"}, {"formula": "GaO", "space_group": "Pbca", "share_of_atoms": 0.2, "formation_energy_eV_per_atom": -1.769, "structure_is_from": "our own calculations"}], "energy_above_that_mixture_meV_per_atom": -248}, "measured": ["Measured on Ga2O3 (monoclinic, C2/m): band gap 4.9 eV.", "Measured on Ga2O3 (C2/m): band gap 4.9 eV (direct).", "Measured on Ga2O3 (C2/m): band gap 4.7 eV (approximate value).", "Measured on Ga2O3 (β, monoclinic, C2/m): cohesive energy 4.9031 eV per atom (0 K).", "Measured on Ga2O3 (C2/m): cohesive energy 4.94 eV per atom (heats of formation).", "Measured on Ga2O3 (α, R-3c): density 6480 kg/m³, or 6.48 g/cm³.", "Measured on Ga2O3 (corundum, R-3c): density 6.44 g/cm³ (calculated from unit cell).", "Measured on Ga2O3 (α, R-3c): density 6.4 g/cm³.", "Measured on Ga2O3 (β, C2/m): formation enthalpy -260.3 kcal/mol (298 K).", "Measured on Ga2O3 (C2/m): formation enthalpy -1080 kJ/mol, or -2.239 eV/atom (298 K).", "Measured on Ga2O3 (C2/m): formation enthalpy -1080 kJ/mol (298 K).", "Measured on Ga2O3 (β, monoclinic, C2/m): smallest direct gap 4.76 eV.", "Measured on Ga2O3 (β, C2/m): smallest direct gap 4.9 eV (ARPES).", "Measured on Ga2O3 (C2/m): volume 10.44 Å³/atom (273 K, diffraction)."], "structure": {"cell": {"a": 5.024, "c": 13.85}, "sites": [["Ga", "3a", 0, 0, 0], ["Ga", "3b", 0, 0, 0.5], ["Ga", "6c", 0, 0, 0.2005], ["O", "18f", 0.0145, 0.3133, 0.0913]], "relaxed_in": "r²SCAN", "before_relaxation": {"source": "a calculated one from the Alexandria database", "space_group": "R-3", "cell": {"a": 5.095, "c": 14.081}, "sites": [["Ga", "3a", 0, 0, 0], ["Ga", "3b", 0, 0, 0.5], ["Ga", "6c", 0, 0, 0.2002], ["O", "18f", 0.0142, 0.313, 0.0914]]}}, "notes_on_the_results": {"notes": ["Through its 6 O, Ga1 shares faces with 2 Ga, and corners with 12 Ga (Ga–O–Ga 124 to 137°). Through its 6 O, Ga2 shares edges with 6 Ga, and corners with 6 Ga (Ga–O–Ga 137°). Through its 6 O, Ga3 shares a face with 1 Ga, edges with 6 Ga, and corners with 3 Ga (Ga–O–Ga 124°).", "The crystal lies 88 meV per atom above another structure of this formula, a measured one (COD 2004987) in space group C2/m. That structure has a formation energy of −2.087 eV per atom and 10.5 Å³ per atom, and is listed with 10 atoms in its primitive cell. On its own mesh of k-points, that structure's gap is 3.0 eV in r²SCAN.", "No moments survive from a start with parallel spins.", "The band gap is indirect, from a point near k = (0.19, 0.16, 0.12) to Γ. The least direct gap lies at Γ. Here k is in the reciprocal axes of the conventional cell."]}, "run_times": {"relaxation_and_ground_state": ["The learned potential PET-MAD, first guess at the structure, which DFT may not use (10 atoms): 15 s on 4 vCPUs (AMD EPYC).", "r²SCAN single point, 2 runs (10 atoms): 7 s (98 k-points, spin-polarised) and 9 s (432 k-points) on 4 vCPUs (AMD EPYC).", "r²SCAN relaxation (10 atoms, 98 k-points, 6 steps): 11 s on 4 vCPUs (AMD EPYC).", "r²SCAN single point with band energies, 3 runs (10 atoms, 98 k-points): from 6 s (bands at 18 k-points) to 10 s (bands at 91 k-points) on 4 vCPUs (AMD EPYC), summing to 23 s.", "Together these used 4.3 vCPU-minutes."]}}